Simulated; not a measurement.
{"step": "SiH2* → SiH* + H*", "face": "CoSi(100)", "about": "Part of a network of reactions for the thermal atomic layer deposition of CoSi on itself. The slab was cut from the crystal at rev-vdW-DF2's lattice (a = 4.419 Å), and is 7.5 Å thick, with its lowest 50% of atoms held and Co and Si outermost. In rev-vdW-DF2 it had the lowest surface energy, by only 1 to 3%, of 29 endings of 6 low-index faces that aren't polar, each in its smallest cell, at chemical potentials midway between those of the film's equilibria with its two neighbouring solids. In rev-vdW-DF2's tests of this slab with Cl, CO and an adatom, a finer k-mesh than the energies' moved an energy of adsorption by up to 0.008 eV (0.5%), a wider cell (where the site was the same) by 0.005 eV (0.3%), and more held layers by 0.01 eV (0.7%), where the percentages are of those energies' mean size. The clean slab has no moment in rev-vdW-DF2, but r²SCAN+rVV10 has a magnetic state that is 20 meV an atom lower, which isn't used.", "method": "Plane-wave PAW DFT in our DFT code. rev-vdW-DF2 made the structures and vibrations, from starts that learned potentials proposed, and r²SCAN+rVV10, optB88-vdW and RPBE are single points on those structures. optB88-vdW is close kin to rev-vdW-DF2, so their agreement shows little, and RPBE has no dispersion, so it binds large fragments too weakly. A star marks what is adsorbed. Each fragment is alone in its cell on a clean face, where a film that grows is crowded and rough. Energies are electronic, with no zero-point energy unless they say so. The slab is Co48Si48, with its lowest 48 atoms held, in a cell of 1.17 nm² by 22.5 Å, with a dipole correction. Its k-mesh is 2×2 shifted for structures and 3×3 for energies, which are extrapolated from a Gaussian smearing of 0.2 eV. Each energy had a search for lower electronic states. rev-vdW-DF2's also tested for a magnet, and the other methods have spin only where it found one. Wavenumbers are with the slab held still, so by the reduced mass the stretch of a bond to one of its atoms is too low, by up to about half where that atom is much the lighter. Reactants and products are each at their lowest found, and apart, from runs that aren't among those timed here. Atoms count as bonded within 1.22 times the sum of their covalent radii plus 0.1 Å, and hollows of different stacking aren't told apart.", "search": "The learned potential PET-MAD began 18 scans and 40 guesses with the bonds half made, and refined the lowest, which it also tried at 24 other places. Another learned potential climbed from 32 copies of the lowest tops. DFT tried 4 of the lowest paths, and a lower one may exist. Moves between sites and conformers are taken to be faster than the step. One calculator jumped between all these structures, which is the likely cause of any warning on its trajectory's energy.", "known_errors": ["Against 15 barriers of small molecules on Ru, Rh, Ir and NiAl, derived from measurements (three are those of functionals that match molecular beams, one of them RPBE), the mean absolute error was 0.41 eV (46% of the mean size) in rev-vdW-DF2, 0.50 (55%) in r²SCAN+rVV10, 0.35 (39%) in optB88-vdW and 0.16 (18%) in RPBE. On average rev-vdW-DF2 put the 7 from the gas 0.56 eV (77%) too low, the 5 splittings on the surface 0.29 eV (31%) too low and the 3 recombinations 0.28 eV (22%) too high. In rev-vdW-DF2, 29 differences between them of over 0.2 eV (0.87 on average) were 58% off, and 86% had the right sign. So rev-vdW-DF2 missed our pass mark (0.2 eV and 25%, with differences under 50% off and 85% right in sign). RPBE met it. Trends between faces are barely tested. No measured case had a halogen, a precursor or a large ligand, or was on Mo or a silicide.", "A random 162 steps were searched again on PET-MAD alone, about three times as hard and from another seed. In rev-vdW-DF2 its top was over 0.1 eV lower (about 14% of a typical barrier) in 24, and that much higher in 11. Only 10 of the lower ones were converged saddles that lead to the products, and those were at most 0.5 eV lower.", "As a test of the program alone, VASP made r²SCAN+rVV10 single points on the same structures for 1099 steps of smaller fragments without spin. Its barriers differed from our DFT code's by a mean 0.004 eV (0.6% of their mean size), and by at most 0.03."], "outcome": "The top is a saddle that was converged on DFT's forces, with a negative curvature along its mode. DFT relaxations from its two sides gave the structures before and after it. Those could stop at 0.05 eV/Å, so either may be a shelf and no true minimum.", "top_above_the_reactants_eV": {"rev-vdW-DF2": 0.19, "r²SCAN+rVV10": 0.25, "optB88-vdW": 0.19, "RPBE": 0.21, "range": "0.06 eV, 29% of their mean size (0.06 eV without RPBE)"}, "reaction_energy_eV": {"rev-vdW-DF2": 0.24, "r²SCAN+rVV10": 0.4, "optB88-vdW": 0.25, "RPBE": 0.24, "range": "0.16 eV, 57% of their mean size (0.16 eV without RPBE)", "signs": "agree"}, "rates": {"about": "By transition-state theory, at kT/h over the highest in free energy of the top and the two sides, with no tunnelling, diffusion or count of equivalent paths. Where two fragments meet, a constant is per site, and is to be multiplied by both coverages. The adsorbate's atoms vibrate harmonically on a rigid slab, with imaginary modes and those under 50 cm⁻¹ raised to that, which understates the entropy of what is loosely bound.", "°C": [200, 300, 400], "forward": {"rev-vdW-DF2_zero_point_change_to_the_top_eV": -0.05, "rev-vdW-DF2_prefactor_over_the_top_at_300_°C_per_s": "1.1e+13", "log10_rate_constant_per_s": {"rev-vdW-DF2": [11.4, 11.8, 12.0], "r²SCAN+rVV10": [9.8, 10.5, 11.0], "optB88-vdW": [11.4, 11.8, 12.0], "RPBE": [11.3, 11.7, 11.9], "range": [1.6, 1.3, 1.0], "range_without_RPBE": [1.6, 1.3, 1.0]}}, "backward": {"rev-vdW-DF2_zero_point_change_to_the_top_eV": 0.01, "rev-vdW-DF2_prefactor_over_the_top_at_300_°C_per_s": "4.4e+12", "log10_rate_constant_per_s": {"rev-vdW-DF2": [13.0, 13.0, 13.0], "r²SCAN+rVV10": [13.0, 13.1, 13.1], "optB88-vdW": [13.0, 13.1, 13.0], "RPBE": [12.8, 12.8, 12.9], "range": [0.2, 0.3, 0.2], "range_without_RPBE": [0.0, 0.1, 0.1]}}}, "in_rev-vdW-DF2": {"apart": {"SiH2*": "Si to 2 Co and 1 Si; H to 1 Co", "H*": "H to 1 Co and 1 Si", "SiH*": "Si to 2 Co and 2 Si; H to 1 Co"}, "along_the_path": {"before": {"eV_against_the_top_on_the_structures_mesh": -0.14, "parting_Si1–H3_Å": 1.74, "bonded": "Si to 2 Co and 1 Si; H to 1 Co"}, "top": {"eV_against_the_top_on_the_structures_mesh": 0.0, "parting_Si1–H3_Å": 2.51, "bonded": "Si to 2 Co and 2 Si; H to 1 Co"}, "after": {"eV_against_the_top_on_the_structures_mesh": -0.02, "parting_Si1–H3_Å": 2.86, "bonded": "Si to 2 Co and 2 Si; H to 1 Co and 1 Si"}}, "at_the_top": {"bonds_to_the_slab_Å": {"Si1–Co(s)": [2.21, 2.25], "Si1–Si(s)": [2.29, 2.92], "H3–Co(s)": [1.52]}, "own_bonds_Å": {"Si1–H2": 1.49}, "bader_charge_e": 0.16, "bader_charges_e": {"Si1": 0.96, "H2": -0.6, "H3": -0.2}, "work_function_eV": {"clean": 4.79, "with_it": 4.7}, "d_band_centre_of_the_bonded_atoms_when_clean_eV": -1.2, "largest_move_of_a_slab_atom_Å": 0.27, "wavenumbers_cm-1": "342i 198 209 385 401 422 527 1804 2148", "structure_Å": "Si1 0.00 0.00 1.27; H2 0.08 0.48 2.68; H3 0.89 -2.34 1.42; Co(s) 0.04 0.77 -0.84; Si(s) 2.19 -0.15 -0.64; Si(s) -1.75 -0.81 0.03; Co(s) 0.66 -1.72 0.04"}}, "notes": ["In rev-vdW-DF2, r²SCAN+rVV10, optB88-vdW, RPBE the top lies below the reactants or the products, so the barrier is only the rise to the higher of those."], "run_times": ["a search for a fragment's poses with the learned potential PET-MAD (99 atoms): 199 s on 16 vCPUs (AMD EPYC).", "a search for a step's saddles with the learned potential PET-MAD (99 atoms): 696 s on 16 vCPUs (AMD EPYC).", "rev-vdW-DF2 search for a saddle and its ends in our DFT code, with the learned potential PET-MAD choosing the steps, 2 runs (99 atoms): 305 to 882 s each on 16 vCPUs (AMD EPYC).", "rev-vdW-DF2 relaxation of a slab in our DFT code (96 atoms): 26 s on 16 vCPUs (AMD EPYC).", "rev-vdW-DF2 single point on a slab in our DFT code, with a search for lower electronic states, 3 runs (96 to 99 atoms): 20 to 701 s each on 16 vCPUs (AMD EPYC).", "r²SCAN+rVV10 single point on a slab in our DFT code, with a search for lower electronic states, 2 runs (96 to 99 atoms): 140 to 169 s each on 16 vCPUs (AMD EPYC).", "optB88-vdW single point on a slab in our DFT code, with a search for lower electronic states, 2 runs (96 to 99 atoms): 38 to 68 s each on 16 vCPUs (AMD EPYC).", "RPBE single point on a slab in our DFT code, with a search for lower electronic states, 2 runs (96 to 99 atoms): 33 to 64 s each on 16 vCPUs (AMD EPYC).", "searches for saddles and their ends with a learned potential, and not DFT (99 atoms): 8 s on one shared H100.", "rev-vdW-DF2 force constants of an adsorbate by finite differences in our DFT code (99 atoms): 350 s on 16 vCPUs (AMD EPYC)."]}